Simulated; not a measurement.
{"formula": "TiIrP", "space_group": "Pnma", "property": "surface energy and work function", "of": {"face": "(0 0 1)", "termination": "Ir, with P at 0.41 Å beneath it as cut"}, "method": {"name": "r²SCAN on a slab", "program": "dft", "known_error": "In our r²SCAN tests, work functions were 0.2 eV too low on average and up to 0.7 (37 faces of 16 crystals), and five elements' mean surface energies within 21% of measurement; compounds' are untested."}, "notes": ["The surface stress is rough: in our test on one face of a metal, it went from 0.8 to 1.9 N/m with the mesh and the thickness.", "The slab is bare and stoichiometric. A learned potential (PET-OMat) chose its cut and starting positions, from which r²SCAN relaxed it. A reconstruction may have been missed, and no other thickness was tried.", "The values leave out spin–orbit coupling."], "structure": {"cell": {"a": 6.268, "b": 3.716, "c": 7.133}, "sites": [["Ti", "4c", 0.0265, 0.25, 0.1728], ["Ir", "4c", 0.1458, 0.25, 0.566], ["P", "4c", 0.2565, 0.25, 0.8769]], "relaxed_in": "r²SCAN", "starting_structure": "a calculated one, made by putting other elements into a structure from the Materials Project or the Crystallography Open Database and relaxing it with the learned potential PET-OMat", "slab": {"atoms": 24, "thickness_A": 14.3, "surface_cell": {"a": 3.72, "b": 6.27, "gamma": 90.0}}}, "values": {"surface_energy_J_per_m2": 2.28, "work_function_eV": 4.33, "tensile_surface_stress_averaged_over_directions_N_per_m": 3.0, "outer_atoms_move_out_from_slab_middle_A": {"Ir": -0.22}}, "ground_state": {"method": "r²SCAN", "program": "dft", "energy_above_hull_meV_per_atom": 0, "magnetic_order": "none"}, "notes_on_the_results": {"notes": ["The cut breaks 17.2 Ir–P (2.38 Å), 17.2 Ti–Ir (2.90 to 2.93 Å), 8.6 Ir–Ir (2.77 Å), 8.6 Ti–P (2.56 Å) and 8.6 Ti–Ti (3.11 Å) bonds per nm², for the two new faces together.", "Another cut of this face gives 2.27 J/m²."]}, "run_times": {"this_property": ["The learned potential PET-OMat, first guess at the structure, which DFT may not use (12 atoms): 12 s on 4 vCPUs (AMD EPYC).", "The learned potential PET-OMat, screening and relaxations of candidate slabs, 3 runs (at most 112 atoms): from 42 s (1 face) to 3.5 min (13 faces) on 16 vCPUs, summing to 5.0 min.", "r²SCAN relaxation in a fixed cell, 4 runs (cell with vacuum): from 38 s (24 atoms, 60 k-points, 5 steps) to 2.0 min (60 atoms, 24 k-points, 6 steps) on 16 vCPUs, summing to 4.7 min.", "r²SCAN single point, 7 runs: from 21 s (12 atoms, 1,350 k-points) to 2.7 min (60 atoms, 48 k-points, cell with vacuum) on 16 vCPUs (Intel Xeon), summing to 6.4 min.", "Together these used 4.3 vCPU-hours.", "These runs were for 4 cuts of its faces together."]}}